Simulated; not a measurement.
{"formula": "AgCuZnSnSe4", "space_group": "I-4", "property": "point defect", "of": {"defect": "Ag vacancy"}, "method": {"name": "DD-RSH-CAM supercell at one k-point, with the atoms held where r²SCAN+rVV10 left them after a search in PBEsol, and corrected for its size", "program": "VASP 6.6.1, with our DFT code for the band gap and the permittivities, and pydefect 0.10.1 for the correction", "known_error": "This sort of defect wasn't checked systematically, but donors' levels deeper than 0.1 eV were 0.4 eV from measured ones on average, and anion vacancies' 0.2 eV."}, "notes": ["Those differ slightly, which adds to the error of any difference between the runs, and can by itself fail a check.", "A shallow level's depth isn't the hybrid's own, since the model takes its mass and permittivity from the study in r²SCAN.", "The remaining notes are on the crystal's structure and ground state.", "r²SCAN+rVV10 puts Cu's and Ag's filled d levels too high, so such a compound's gap is typically 0.6 to 1.1 eV too narrow, and can close."], "caution": "Some of these results are doubtful; see the notes after them.", "structure": {"cell": {"a": 5.804, "c": 11.531}, "sites": [["Ag", "2a", 0, 0, 0], ["Cu", "2c", 0, 0.5, 0.25], ["Zn", "2b", 0, 0, 0.5], ["Sn", "2d", 0, 0.5, 0.75], ["Se", "8g", 0.2257, 0.2497, 0.3727]], "relaxed_in": "r²SCAN+rVV10", "starting_structure": "a calculated one from the Open Quantum Materials Database"}, "values": {"host_band_gap_eV": 1.06, "stable_charges": [0, -1], "transition_levels": [{"charges": "0/-1", "above_valence_band_eV": 0.03, "below_conduction_band_eV": 1.03, "kind": "shallow acceptor"}]}, "ground_state": {"method": "r²SCAN+rVV10", "program": "our DFT code", "energy_above_hull_meV_per_atom": 21, "magnetic_order": "none"}, "notes_on_the_results": {"notes": ["Charges from +1 to −1 were calculated, in a supercell of 48 atoms whose images lie 10.8 Å apart. There, at one mean-value k-point, away from Γ, VASP relaxed six defect structures with PBEsol, and then, with r²SCAN+rVV10, the best at each charge that the defect held. A relaxation stops, often at its first step in the second functional, once it is predicted to gain under 4 meV more in the first or 8 meV in the second, and that gain is counted. One that runs out of steps may have up to 50 meV left. The size correction (after Kumagai and Oba) uses a static permittivity of 12.4 to 12.9 by axis, from our DFT code's perturbation theory with r²SCAN. That functional gives this crystal a direct gap of only 0.13 eV, so the permittivity is a rough one, from a coarse k-mesh that avoids the points of high symmetry.", "VASP then ran DD-RSH-CAM on two of the defect's structures and on the perfect cell, with the atoms held. Those are the states that were stable in r²SCAN or might become so, and the hybrid hasn't tested any other charge. The valence-band top is the perfect cell's highest level, moved by r²SCAN's step from its k-point to the true top, and the gap of 1.1 eV is DD-RSH-CAM's by our DFT code. These values leave out spin–orbit coupling, which narrows the ground state's gap by 0.04 eV. DD-RSH-CAM's share of exact exchange falls from 100% at short range to 8% at long range, which is the inverse of the crystal's electronic permittivity, and is half way between at 0.4 Å. In our tests DD-RSH-CAM gives Cu₂O its measured gap, but makes those of CuCl, CuBr and CuI 0.5 to 0.8 eV too wide.", "As the Fermi level rises through the gap, the defect's charge goes from 0 to −1. (0/−1) is shallow: no deeper state of its hole was found, and a hydrogen-like model with a calculated band mass of 0.35 free-electron masses binds it by roughly 0.029 eV. No positive state was found to be stable in the gap.", "Counting from the valence-band top, the study from r²SCAN+rVV10's energies, in HSE06's gap of 0.8 eV, has (0/−1) shallow, about 0.029 eV from the valence-band top by a hydrogen-like model.", "At a charge of −1, its 4 nearest Se (at first 2.61 Å away) move about 0.25 Å inwards.", "In DD-RSH-CAM some of the charge is in a band at a charge of 0, so that state is left out.", "These further numbers aren't settled. A state at a charge of 0 isn't counted, since some of the charge is in a band. If it is counted, then by DD-RSH-CAM's own states, at 0 and −1, (0/−1) lies 0.07 eV above the valence-band top. The energy of so spread a hole depends on the cell. At its one k-point, the perfect crystal's highest filled level lies 0.17 eV below the valence-band top, and the hole gains up to 0.15 eV by exchange with itself."]}, "run_times": {"this_property": ["Our DFT code, r²SCAN DFPT permittivity and Born charges with their ground state (8 atoms, 200 k-points, 8×8×8 k-mesh for the density and further k-points of its own for the field's response): 5.2 min on 4 vCPUs (AMD EPYC 9R45).", "Our DFT code, RPA@r²SCAN dielectric matrix at one q-point with its ground state (8 atoms, 4 k-points, 810 empty bands, 150 eV screening cutoff): 19 s on 16 vCPUs (AMD EPYC).", "Our DFT code, DD-RSH-CAM single point (8 atoms, 75 k-points): 72 s on 16 vCPUs (AMD EPYC).", "Our DFT code, DD-RSH-CAM's screened stand-in single point with band energies (8 atoms, 75 k-points, bands at 1 k-point): 82 s on 16 vCPUs (AMD EPYC).", "Our DFT code, r²SCAN single point, 2 runs (8 atoms): 15 s (200 k-points) and 30 s (4×4×4 k-mesh) on 4 vCPUs.", "Our DFT code, r²SCAN single point with band energies, 4 runs (8 atoms): from 11 s (5×5×5 k-mesh, bands at 4 k-points) to 27 s (128 k-points, bands at 97 k-points) on 4 vCPUs (Intel Xeon 6975P-C), summing to 64 s.", "Our DFT code, HSE06 single point with band energies, 2 runs (8 atoms, 75 k-points): 46 s (bands at 3 k-points) and 68 s (bands at 1 k-point) on 16 vCPUs (AMD EPYC).", "Our DFT code, HSE06 single point (8 atoms, 75 k-points): 39 s on 16 vCPUs (AMD EPYC).", "Our DFT code, r²SCAN DFPT permittivity and Born charges with their ground state (8 atoms, 4×4×4 k-mesh): 11 min on 4 vCPUs (Intel Xeon 6975P-C).", "Our DFT code, r²SCAN DFPT Γ-point phonons with their ground state (8 atoms, 4×4×4 k-mesh): 23 min on 4 vCPUs (AMD EPYC 9R45).", "pydefect, finite-size charge corrections, 6 runs: 2 to 3 s each on 4 vCPUs, summing to 16 s.", "Its runs, timed or not, include those on the perfect crystal, and the semilocal search for the defect's structures."]}}